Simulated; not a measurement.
{"formula": "BiCuW2O8", "space_group": "P-1", "property": "point defect", "of": {"defect": "Mg on Cu's site"}, "method": {"name": "HSE06 supercell at one k-point, with the atoms held where r²SCAN left them after a search in PBEsol, and corrected for its size", "program": "VASP 6.6.1, with our DFT code for the band gap and the permittivities, and pydefect 0.10.1 for the correction"}, "notes": ["Charges from +1 to −1 were calculated, in a supercell of 60 atoms whose images lie 9.5 Å apart. There, at one mean-value k-point, away from Γ, VASP relaxed eleven defect structures with PBEsol, and then, with r²SCAN, the best at each charge that the defect held. A relaxation stops, often at its first step in the second functional, once it is predicted to gain under 4 meV more in the first or 8 meV in the second, and that gain is counted. One that runs out of steps may have up to 50 meV left. The size correction (after Kumagai and Oba) uses a static permittivity of 20 to 78 by axis.", "Only the nearest neighbours are listed, so longer bonds may be left out.", "The remaining notes are on the crystal's structure and ground state.", "A measured crystal that otherwise matches it is reported with a distortion to a lower symmetry, which the calculated one lacks.", "r²SCAN binds monovalent Cu in oxides too weakly against divalent Cu and the metal, by about 0.1 eV for each Cu atom in our test against measurement. So it makes Cu₂O unstable against CuO and Cu, though the real one is stable.", "r²SCAN puts Cu's and Ag's filled d levels too high, so such a compound's gap is typically 0.8 to 1.5 eV too narrow, and can close.", "With spin–orbit coupling a gap in r²SCAN is usually too narrow, so it needn't be nearer the real one than the gap without."], "caution": "Some of these results are doubtful; see the notes after them.", "values": {"host_band_gap_eV": 2.35, "stable_charges": [1, 0], "further_charges_may_be_stable": true, "transition_levels": [{"charges": "+1/0", "above_valence_band_eV": 1.75, "below_conduction_band_eV": 0.6}]}, "structure": {"cell": {"a": 5.01, "b": 6.052, "c": 6.161, "alpha": 109.45, "beta": 92.08, "gamma": 112.49}, "sites": [["Bi", "1a", 0, 0, 0], ["Cu", "1f", 0.5, 0, 0.5], ["W", "2i", 0.2443, 0.4767, 0.6667], ["O", "2i", 0.003, 0.254, 0.7759], ["O", "2i", 0.032, 0.6899, 0.6623], ["O", "2i", 0.4608, 0.2968, 0.5227], ["O", "2i", 0.4965, 0.7255, 0.9244]], "relaxed_in": "r²SCAN", "starting_structure": "a measured one from the Crystallography Open Database"}, "ground_state": {"method": "r²SCAN", "program": "our DFT code", "energy_above_hull_meV_per_atom": 28, "magnetic_order": "none"}, "notes_on_the_results": {"notes": ["VASP then ran HSE06 on three of the defect's structures and on the perfect cell, with the atoms held. Those are the states that were stable in r²SCAN or might become so, and the hybrid hasn't tested any other charge. The valence-band top is the perfect cell's highest level, moved by r²SCAN's step from its k-point to the true top, and the gap of 2.3 eV is HSE06's by our DFT code. These values leave out spin–orbit coupling, which narrows the ground state's gap by 0.41 eV.", "As the Fermi level rises through the gap, the defect's charge goes from +1 to 0. (+1/0) lies 1.75 eV above the valence-band top and 0.60 eV below the conduction-band bottom. No negative state was found to be stable in the gap (but no starting structure put a second electron into the first one's distortion).", "Counting from the valence-band top, the study from r²SCAN's energies, in the same gap, has (+1/0) at 1.82 eV. That study's energy at a charge of 0 isn't plain r²SCAN's, whose self-interaction tends to spread a carrier. The trapped electron's energy is taken from its orbital, as calculated in the same structure without that carrier.", "At a charge of +1, it has 6 O at 2.03 to 2.32 Å, where Cu had 2 O at 1.84 Å, and lies 1.2 Å off the site. At a charge of 0, with one unpaired electron and 74% of the atoms' spin on one W, it has 6 O at 2.05 to 2.23 Å, where Cu had 2 O at 1.84 Å, and lies 1.2 Å off the site.", "With self-interaction taken out, the study in r²SCAN traps an electron 0.53 eV from the conduction-band bottom, at a charge of 0. Methods can differ by half an eV or more on such a carrier, even on one structure.", "At a charge of −1 the extra electrons spread widely from each of the search's usual starting structures that settled in PBEsol, whose conduction band lies too low. So three distorted starting structures were relaxed again at a k-point where that band lies 0.16 eV higher. None gave a settled structure with those electrons localised in the gap. A DX centre isn't ruled out.", "The remaining notes are on the crystal's structure and ground state.", "The crystal's relaxation began in space group P1 with 12 atoms in the primitive cell, and ended within 0.03 Å of the higher symmetry of space group P-1."], "on_the_method": {"known_error": "Twenty donors' levels were 0.13 eV from measured ones on average, but the eight deeper than 0.1 eV were 0.3 off and the worst 1.2."}}, "run_times": {"this_property": ["Our DFT code, r²SCAN single point (12 atoms, 64 k-points): 11 s on 4 vCPUs (AMD EPYC).", "Our DFT code, r²SCAN single point (12 atoms, 240 k-points): 10 s on 16 vCPUs (AMD EPYC).", "Our DFT code, HSE06 single point with band energies (12 atoms, 120 k-points, bands at 5 k-points): 4.8 min on 16 vCPUs (AMD EPYC).", "Our DFT code, r²SCAN single point with band energies (12 atoms, 120 k-points, bands at 4 k-points): 25 s on 4 vCPUs (AMD EPYC).", "Our DFT code, r²SCAN DFPT Γ-point phonons, permittivity and Born charges with their ground state (12 atoms, 150 k-points, further k-points of its own for the field's response): 81 s on 16 vCPUs (AMD EPYC).", "pydefect, finite-size charge corrections, 18 runs: 2 to 5 s each on 4 vCPUs, summing to 50 s.", "Its runs, timed or not, include those on the perfect crystal, and the semilocal search for the defect's structures."]}}